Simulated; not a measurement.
{"material": "amorphous SiO₂/largely crystalline HfO₂ with an oxide layer of 50% Ba and 50% P", "family": "dipole layers between amorphous silica and largely crystalline hafnia", "design": {"dopant": "P", "codopant": "Ba", "share": 50}, "added_cations_1e14_per_cm2": {"Ba": 3.63, "P": 3.63}, "method": "Learned potentials made this structure. NEP89 quenched the two films, and PET-MAD relaxed them, and then, with every mass set to 25 u, melted the middle of the stack at 5000 K, held it at 3200 K for 4.5 ps, cooled it to 1400 K in 9 ps and then to 100 K, and relaxed it. r²SCAN at 500 eV (PAW, Γ point, dipole correction) then relaxed it for up to 12 steps, towards 0.12 eV/Å. Atoms tagged 0 stayed where the potentials put them, and those tagged 2 moved as one body. The undoped stacks' and crystalline oxides' values were calculated beforehand in the DFT code, with the same PAW files. A threshold shift is the vacuum step of a blank, which is the same stack with a layer of HfO₂, less this stack's. In trials with P alone, no chain of bonds joined the silica to the hafnia in 3 of 16 cells. The shift of such a cell is that of two separate faces with the oxide between them, and not of a bonded gate stack.", "check_against_measurements": "This method missed its check: for six elements, differences between mean shifts were 0.32 V off, where 0.25 was allowed and predicting no change gives 0.44. That supports a large change's direction, and not its size. The other quantities are unchecked. No measured shift was compared for Ba. No measured shift was compared for P.", "limits": "There is no silicon channel, gate metal or fixed charge, and the layer was put at the interface by hand. The potentials have no explicit long-range electrostatics. PET-MAD's energies favour large dipoles more than r²SCAN's do, so it probably exaggerates differences between layers. The slab's free faces can set its gap. The melt's height is fixed by an assumed volume for each oxide, which the added thickness mostly repeats.", "note": "This is one small glass. Its step scatters from glass to glass by 0.6 to 1.2 V, depending on the layer, so only the mean of many is a prediction. A state's shares are as the DFT code divides it among the atoms, and another division would give other shares.", "zero_of_the_shifts": "The blank only adds HfO₂ to HfO₂, which should shift nothing, yet its vacuum step lies 0.26 ± 0.05 V from that of the stack with no layer, for an unknown cause. So the zero of these shifts is unsure by about that much, and those from the blank were mostly more negative than the measured ones.", "threshold_shift_of_all_cells_V": {"mean": -0.84, "standard_error": 0.082, "cells": 128, "mean_from_the_stack_with_no_layer": -0.575}, "r2SCAN": {"vacuum_step_hafnia_less_silica_eV": -1.646, "slab_gap_eV": 3.589, "highest_filled_state_shares": {"Si": 0.04, "O": 0.94, "Hf": 0.0, "P": 0.0, "Ba": 0.01}, "lowest_empty_state_shares": {"Si": 0.0, "O": 0.39, "Hf": 0.61, "P": 0.0, "Ba": 0.0}, "threshold_shift_V": 0.041, "largest_force_left_eV_per_angstrom": 0.112, "dopants": {"Ba": {"effective_coordination_number": 5.51, "oxygen_bond_angstrom": 2.754, "share_of_its_oxygens_on_Si": 0.43, "share_of_its_oxygens_on_Hf": 0.35}, "P": {"effective_coordination_number": 3.86, "oxygen_bond_angstrom": 1.537, "share_of_its_oxygens_on_Si": 0.2, "share_of_its_oxygens_on_Hf": 0.4}}, "Si_O_Si_bridges": 44, "oxygens_on_one_Si": 8, "O_O_bonds": 0}, "structure_from_the_learned_potentials": {"cell_angstrom": [10.5, 10.5, 30.0], "elements": "Si Si O O Si O O Si O Si Si Si O O O O Si Si O O O O Si O O O O O Si O Si O O O O O Si O Si O Si O O O O O O O O O Si O Si Si Si Si O Si O O O O O Si Si O O O O O O Si O Hf O Hf O O O O O O O O O Hf O Hf Hf O O O O O O Hf Hf O Hf Hf O O O O O O Hf Hf O Hf Hf Hf O O Hf O Hf O O Hf O Hf O O Hf Hf O Hf O O O O O O Hf O O O O Hf O Hf O O O O O P P Ba O O O O O O P Ba O O Ba O P O Ba O", "tags": "0110000100011010001011010101101001010110101110000001011100011110110101012221211111212112122112121111211222211121222122222222121122211122112211111111111111111111111111", "positions_angstrom": [[4.136, 7.156, 6.299], [1.236, 0.019, 11.43], [7.32, 2.306, 10.643], [8.192, 3.64, 8.618], [0.783, 10.255, 5.951], [3.46, 0.611, 8.984], [5.888, 6.121, 8.518], [4.971, 6.341, 11.609], [10.328, 5.417, 7.896], [1.398, 2.364, 6.445], [1.23, 7.497, 5.871], [0.255, 1.243, 14.104], [0.47, 9.069, 11.473], [1.045, 3.868, 6.021], [2.089, 4.261, 9.984], [9.166, 0.664, 8.817], [3.33, 0.616, 7.376], [4.938, 7.411, 8.915], [6.575, 6.357, 11.853], [4.761, 0.127, 6.837], [5.367, 0.517, 10.987], [0.558, 2.836, 14.496], [5.347, 4.935, 7.496], [2.863, 0.082, 11.495], [4.253, 4.158, 8.405], [1.016, 0.194, 14.999], [7.31, 9.97, 7.052], [0.855, 6.678, 10.224], [10.216, 7.792, 10.786], [4.71, 5.647, 6.18], [8.435, 3.374, 10.159], [0.608, 2.029, 7.826], [0.932, 1.259, 5.316], [0.958, 0.63, 9.977], [3.703, 7.352, 7.858], [4.5, 4.914, 11.037], [5.804, 9.42, 7.121], [3.898, 2.527, 10.637], [8.113, 5.882, 12.13], [8.168, 1.87, 6.671], [10.442, 1.562, 9.206], [9.794, 10.191, 6.548], [0.648, 1.065, 12.524], [6.59, 2.028, 13.139], [4.283, 6.793, 13.034], [0.265, 6.257, 5.427], [1.03, 7.616, 7.5], [5.348, 8.243, 6.053], [2.071, 10.156, 6.97], [5.714, 8.797, 8.624], [7.937, 3.423, 7.044], [9.932, 2.715, 10.248], [8.584, 0.428, 7.295], [3.864, 0.931, 10.505], [3.63, 4.002, 9.945], [0.237, 3.482, 15.976], [6.418, 3.913, 6.867], [10.377, 4.962, 6.334], [2.784, 7.264, 5.443], [4.551, 7.429, 10.476], [9.11, 1.183, 14.148], [8.511, 4.752, 10.973], [7.578, 0.051, 12.312], [0.256, 6.779, 8.665], [6.635, 1.245, 11.634], [9.196, 7.123, 11.846], [2.973, 2.084, 6.747], [9.592, 7.846, 9.256], [0.846, 8.879, 5.1], [9.432, 4.998, 18.708], [8.918, 4.305, 6.089], [7.604, 0.848, 13.753], [3.529, 0.266, 24.836], [10.148, 7.263, 23.372], [6.015, 2.014, 23.072], [9.472, 5.567, 20.671], [6.012, 5.513, 23.079], [4.606, 7.237, 21.169], [6.845, 0.245, 15.071], [7.324, 2.283, 19.449], [4.344, 3.059, 16.592], [4.957, 5.083, 20.086], [0.763, 9.012, 23.08], [7.714, 6.672, 20.346], [0.761, 5.514, 23.085], [0.628, 9.012, 19.852], [2.079, 10.361, 20.738], [2.236, 2.014, 24.464], [5.888, 0.485, 19.514], [8.777, 3.762, 24.841], [8.738, 2.019, 22.876], [4.12, 10.026, 18.955], [1.708, 2.194, 19.237], [3.491, 2.021, 22.88], [10.002, 0.161, 21.204], [10.148, 3.764, 23.369], [3.068, 1.765, 20.739], [2.904, 5.153, 18.592], [8.123, 3.501, 17.989], [8.816, 1.731, 20.77], [6.013, 9.013, 23.077], [0.74, 7.619, 18.159], [9.592, 3.64, 21.256], [3.489, 9.012, 22.883], [3.526, 3.763, 24.838], [8.735, 5.512, 22.884], [2.234, 5.512, 24.469], [3.701, 9.092, 20.652], [7.39, 0.262, 20.939], [5.898, 6.751, 19.547], [2.234, 9.012, 24.467], [8.139, 8.814, 20.794], [8.777, 0.266, 24.831], [8.776, 7.263, 24.842], [7.483, 9.012, 24.465], [10.015, 7.528, 21.232], [10.151, 0.264, 23.364], [6.336, 3.762, 24.89], [3.486, 5.512, 22.882], [7.485, 2.014, 24.461], [3.526, 7.262, 24.837], [4.901, 0.264, 23.366], [6.338, 0.265, 24.89], [1.086, 3.762, 24.896], [3.021, 5.618, 20.706], [7.483, 5.512, 24.467], [6.221, 8.807, 19.925], [4.558, 3.901, 18.263], [1.088, 0.264, 24.89], [1.086, 7.265, 24.9], [6.335, 7.264, 24.893], [9.201, 9.065, 19.25], [6.303, 0.094, 17.528], [4.67, 0.396, 21.294], [4.898, 3.763, 23.365], [8.737, 9.01, 22.882], [2.93, 3.691, 21.138], [2.237, 7.742, 20.332], [0.763, 2.015, 23.077], [4.898, 7.261, 23.366], [4.552, 2.178, 19.378], [0.986, 5.688, 18.214], [6.491, 4.617, 17.918], [0.955, 5.461, 20.243], [0.839, 2.226, 16.948], [2.79, 4.967, 13.8], [8.723, 0.004, 16.725], [5.088, 7.409, 16.221], [3.184, 6.372, 14.145], [0.885, 4.465, 12.093], [9.752, 1.99, 18.839], [6.455, 7.045, 15.721], [4.484, 8.743, 15.941], [7.272, 2.138, 16.617], [4.094, 6.275, 15.501], [8.36, 5.26, 13.546], [0.652, 1.563, 18.342], [10.392, 8.641, 15.897], [0.853, 0.052, 18.243], [2.105, 7.39, 14.302], [6.355, 4.444, 14.934], [0.976, 4.84, 16.388], [7.376, 0.604, 16.552], [4.994, 7.042, 17.755], [3.516, 0.524, 16.505], [9.184, 3.674, 16.275]]}, "structure_after_r2SCAN": {"cell_angstrom": [10.5, 10.5, 30.0], "elements": "Si Si O O Si O O Si O Si Si Si O O O O Si Si O O O O Si O O O O O Si O Si O O O O O Si O Si O Si O O O O O O O O O Si O Si Si Si Si O Si O O O O O Si Si O O O O O O Si O Hf O Hf O O O O O O O O O Hf O Hf Hf O O O O O O Hf Hf O Hf Hf O O O O O O Hf Hf O Hf Hf Hf O O Hf O Hf O O Hf O Hf O O Hf Hf O Hf O O O O O O Hf O O O O Hf O Hf O O O O O P P Ba O O O O O O P Ba O O Ba O P O Ba O", "tags": "0110000100011010001011010101101001010110101110000001011100011110110101012221211111212112122112121111211222211121222122222222121122211122112211111111111111111111111111", "positions_angstrom": [[4.136, 7.156, 6.299], [1.357, -0.107, 11.321], [7.421, 2.264, 10.682], [8.192, 3.64, 8.618], [0.783, 10.255, 5.951], [3.46, 0.611, 8.984], [5.888, 6.121, 8.518], [5.114, 6.269, 11.572], [10.328, 5.417, 7.896], [1.398, 2.364, 6.445], [1.23, 7.497, 5.871], [0.383, 0.871, 13.976], [0.639, 8.933, 11.456], [1.045, 3.868, 6.021], [2.22, 4.187, 10.145], [9.166, 0.664, 8.817], [3.33, 0.616, 7.376], [4.938, 7.411, 8.915], [6.711, 6.381, 11.842], [4.761, 0.127, 6.837], [5.494, 0.408, 10.882], [0.689, 2.44, 14.406], [5.347, 4.935, 7.496], [2.976, 0.016, 11.432], [4.253, 4.158, 8.405], [1.171, -0.238, 14.768], [7.31, 9.97, 7.052], [0.913, 6.594, 10.181], [10.313, 7.689, 10.814], [4.71, 5.647, 6.18], [8.508, 3.339, 10.141], [0.608, 2.029, 7.826], [0.932, 1.259, 5.316], [0.988, 0.487, 9.882], [3.703, 7.352, 7.858], [4.76, 4.833, 10.958], [5.804, 9.42, 7.121], [4.093, 2.466, 10.624], [8.209, 5.804, 12.133], [8.168, 1.87, 6.671], [10.482, 1.501, 9.198], [9.794, 10.191, 6.548], [0.725, 0.916, 12.391], [6.73, 1.681, 13.133], [4.364, 6.573, 13.001], [0.265, 6.257, 5.427], [1.03, 7.616, 7.5], [5.348, 8.243, 6.053], [2.071, 10.156, 6.97], [5.714, 8.797, 8.624], [7.937, 3.423, 7.044], [10.004, 2.672, 10.233], [8.584, 0.428, 7.295], [3.987, 0.881, 10.47], [3.755, 3.948, 9.984], [0.34, 3.002, 15.889], [6.418, 3.913, 6.867], [10.377, 4.962, 6.334], [2.784, 7.264, 5.443], [4.603, 7.379, 10.491], [9.246, 0.763, 14.064], [8.589, 4.724, 10.933], [7.748, -0.165, 12.09], [0.256, 6.779, 8.665], [6.784, 1.078, 11.553], [9.34, 7.025, 11.92], [2.973, 2.084, 6.747], [9.612, 7.813, 9.32], [0.846, 8.879, 5.1], [9.566, 4.41, 18.552], [8.918, 4.305, 6.089], [7.752, 0.446, 13.62], [3.581, -0.371, 24.662], [10.201, 6.627, 23.198], [6.067, 1.378, 22.898], [9.602, 4.941, 20.508], [6.065, 4.877, 22.905], [4.716, 6.609, 21.0], [7.0, -0.308, 14.863], [7.404, 1.71, 19.296], [4.498, 2.553, 16.388], [5.094, 4.491, 19.887], [0.816, 8.376, 22.906], [7.842, 6.05, 20.17], [0.813, 4.878, 22.911], [0.734, 8.417, 19.678], [2.18, 9.737, 20.548], [2.288, 1.378, 24.29], [5.99, -0.141, 19.313], [8.83, 3.126, 24.666], [8.79, 1.383, 22.702], [4.225, 9.413, 18.77], [1.754, 1.606, 19.138], [3.543, 1.384, 22.706], [10.076, -0.469, 21.026], [10.201, 3.127, 23.195], [3.186, 1.134, 20.544], [3.02, 4.56, 18.423], [8.223, 2.927, 17.838], [8.886, 1.11, 20.595], [6.066, 8.376, 22.903], [0.857, 7.09, 17.976], [9.69, 3.011, 21.085], [3.542, 8.375, 22.709], [3.579, 3.127, 24.664], [8.788, 4.876, 22.71], [2.287, 4.876, 24.295], [3.812, 8.462, 20.456], [7.481, -0.362, 20.746], [6.042, 6.153, 19.359], [2.287, 8.376, 24.293], [8.248, 8.194, 20.612], [8.83, -0.37, 24.656], [8.828, 6.627, 24.668], [7.536, 8.376, 24.291], [10.118, 6.921, 21.053], [10.204, -0.372, 23.189], [6.388, 3.126, 24.716], [3.538, 4.876, 22.708], [7.538, 1.378, 24.286], [3.578, 6.626, 24.663], [4.954, -0.372, 23.192], [6.391, -0.371, 24.716], [1.138, 3.126, 24.722], [3.165, 5.005, 20.53], [7.536, 4.876, 24.293], [6.32, 8.189, 19.746], [4.673, 3.307, 18.103], [1.141, -0.372, 24.716], [1.138, 6.629, 24.726], [6.388, 6.628, 24.718], [9.299, 8.462, 19.07], [6.432, -0.496, 17.327], [4.769, -0.222, 21.11], [4.95, 3.127, 23.191], [8.79, 8.373, 22.708], [3.156, 3.064, 20.94], [2.348, 7.126, 20.121], [0.816, 1.379, 22.903], [4.951, 6.625, 23.192], [4.638, 1.535, 19.134], [1.117, 5.17, 18.087], [6.606, 4.049, 17.741], [1.086, 4.849, 20.1], [0.945, 1.729, 16.832], [3.126, 4.478, 13.58], [8.847, -0.62, 16.535], [5.18, 6.935, 16.092], [3.328, 5.896, 14.021], [0.917, 4.314, 12.188], [9.816, 1.379, 18.661], [6.537, 6.594, 15.564], [4.548, 8.254, 15.814], [7.447, 1.544, 16.453], [4.178, 5.808, 15.394], [8.438, 5.082, 13.503], [0.735, 0.994, 18.19], [10.574, 8.125, 15.676], [0.954, -0.504, 18.035], [2.1, 6.743, 14.176], [6.45, 4.002, 14.815], [1.087, 4.359, 16.264], [7.516, 0.009, 16.363], [5.1, 6.527, 17.608], [3.623, 0.044, 16.297], [9.28, 3.181, 16.131]]}, "run_times": ["melt and quench of 2 cells with the learned potential PET-MAD, 64 runs (166 atoms): 2,567 to 7,205 s each on 4 vCPUs (AMD EPYC, Intel Xeon).", "r²SCAN relaxation, 128 runs (166 atoms): 124 to 1,775 s each on 16 vCPUs (AMD EPYC, Intel Xeon).", "HSE06 single point, 4 runs (166 atoms): 391 to 830 s each on 16 vCPUs (AMD EPYC)."]}